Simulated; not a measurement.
{"material": "amorphous Si₃₈Zn₃₇B₂₅ oxide", "family": "silicate glasses and oxynitrides", "design": {"base": "B", "second": "Si", "second_percent": 38, "third": "Zn", "third_percent": 37, "fourth": null, "fourth_percent": 0, "nitrogen": 0}, "nominal_atomic_percent": {"B": 9.98, "O": 60.08, "Si": 15.17, "Zn": 14.77}, "method": "One cell of this glass, which learned potentials quenched from the melt and DFT then relaxed. One cell's values scatter about the glass's. Springs kept the hot anions from pairing. So fast a quench leaves more disorder than a real glass has, and the composition may really crystallise or unmix. VASP then calculated the cells in r²SCAN+rVV10 at one k-point, without spin. A cell counts as relaxed if no force is over 0.15 eV/Å. A learned potential proposes how the ions follow a strain or a field, and directions in which it slides are pinned. That can leave one cell's modulus a fifth too high. The moduli are Voigt's averages, an upper bound. Neighbours are counted within 1.32 times the cation's usual distance to its three nearest anions, and their means are over the cations. The mean bond length averages each kind of bond's median. The formation energy is from the elements' crystals and molecules, whose runs had their own cutoff and k-meshes, with no correction. The electrons' responses are plain r²SCAN's. The spectrum is of independent electrons on a finer mesh, with the empty bands raised by HSE06's shift. Tauc's line is fitted where α is 30,000 to 200,000 per cm, and no gap is given where it ends well below the cells' lowest transitions. The index is at 633 nm, from ε∞ in a finite field, with that spectrum's dispersion.", "check_against_measurements": {"summary": "Against measurements on dense films and bulk glasses of oxides and oxynitrides, this method's mean error, and its root-mean-square error in a change, were: density 1% low and 5% (45 cases); Young's modulus 18% low and 21% (29 cases); index 1% high and 3% (34 cases); dielectric constant κ 3% low and 37% (76 cases); Tauc gap 13% low and 23% (31 cases, and 1 with no value). Over amorphous materials of all sorts, they were 1% high and 2% for 50 bond lengths, and 1% high and 13% for 53 coordination numbers. No formation energy or thermal conductivity was compared.", "properties": {"density": {"bar": "met", "least_change_taken_as_resolved": "12%"}, "Young's modulus": {"bar": "missed, with an error in a change of 21% (23% among films), against a bar of 11% and 64% for predicting no change", "least_change_taken_as_resolved": "26%"}, "refractive index": {"bar": "missed, with an error in a change of 4.1% among films, against a bar of 3.5% and 19% for predicting no change", "least_change_taken_as_resolved": "7%"}, "dielectric constant κ": {"bar": "missed, with an error in a change of 37% (45% among films), against a bar of 15% and 90% for predicting no change", "least_change_taken_as_resolved": "57%"}, "Tauc gap": {"bar": "missed, with an error in a change of 23%, against a bar of 9% and 39% for predicting no change", "least_change_taken_as_resolved": "26%"}, "mean bond length": {"bar": "missed, with an error in a change of 2.7% among films, against a bar of 2% and 22% for predicting no change", "least_change_taken_as_resolved": "4%"}, "mean coordination number": {"bar": "missed, with an error in a change of 13% (15% among films), against a bar of 10% and 69% for predicting no change", "least_change_taken_as_resolved": "17%"}}}, "atoms_in_the_cell": {"B": 10, "O": 60, "Si": 15, "Zn": 15}, "density_g_per_cm3": 3.401, "youngs_modulus_gpa": 73.466, "mean_coordination": 4.0, "mean_bond_length_angstrom": 1.74, "formation_energy_ev_per_atom": -2.429, "static_dielectric_constant": 7.166, "refractive_index": 1.65, "tauc_gap_ev": 4.496, "bulk_modulus_gpa": 53.163, "shear_modulus_gpa": 28.931, "electronic_dielectric_constant": 2.68, "hse06_gap_between_levels_at_gamma_ev": 4.954, "failures": [], "structure_from_the_learned_potential": {"cubic_cell_side_angstrom": 10.721, "positions_angstrom": {"B": [[0.331, 1.151, 6.159], [7.949, 8.066, 10.339], [5.446, 5.277, 0.847], [9.55, 4.346, 2.28], [9.361, 1.1, 9.958], [5.977, 3.144, 2.096], [6.507, 9.458, 10.319], [3.104, 1.678, 10.678], [4.855, 0.012, 0.822], [8.992, 5.084, 4.665]], "O": [[1.123, 1.835, 5.269], [2.473, 9.109, 7.793], [1.556, 2.623, 8.017], [3.691, 2.646, 9.962], [2.781, 0.44, 3.681], [9.322, 8.389, 10.457], [3.658, 5.107, 3.131], [1.238, 4.115, 10.331], [0.639, 8.677, 2.161], [7.952, 3.097, 7.22], [8.765, 5.017, 3.279], [3.744, 0.804, 0.766], [1.394, 5.858, 4.868], [3.382, 7.046, 6.401], [3.019, 7.913, 3.989], [8.048, 8.576, 6.333], [5.276, 10.363, 2.045], [8.397, 6.214, 5.163], [8.193, 10.36, 3.06], [6.083, 7.635, 3.561], [0.739, 10.683, 6.655], [6.887, 0.36, 6.835], [3.037, 8.473, 1.188], [4.897, 9.243, 6.83], [9.487, 0.68, 0.663], [6.105, 4.559, 1.873], [1.113, 8.297, 5.694], [3.366, 3.475, 5.112], [0.305, 0.624, 2.99], [5.129, 4.741, 10.372], [6.615, 2.22, 1.448], [5.689, 4.794, 4.826], [4.364, 7.502, 8.804], [5.608, 10.51, 4.793], [7.229, 8.993, 9.248], [9.787, 1.557, 6.416], [4.143, 4.26, 7.896], [7.934, 2.144, 4.632], [1.726, 1.632, 10.623], [9.485, 3.04, 2.084], [7.653, 6.708, 10.207], [7.074, 8.752, 0.652], [10.089, 5.772, 9.733], [6.259, 6.794, 6.558], [5.987, 2.711, 8.863], [4.221, 1.151, 6.761], [7.998, 4.215, 9.529], [1.618, 2.804, 2.852], [1.011, 9.224, 10.347], [8.559, 6.226, 7.774], [10.22, 2.261, 9.721], [5.065, 2.814, 3.137], [1.396, 6.662, 0.385], [10.643, 8.557, 8.051], [8.049, 1.473, 9.515], [10.399, 5.17, 1.592], [9.543, 4.088, 5.379], [9.7, 10.628, 9.072], [5.432, 10.271, 10.362], [5.097, 6.553, 1.132]], "Si": [[4.75, 3.63, 9.251], [1.026, 2.705, 9.488], [1.043, 9.173, 7.04], [8.546, 5.704, 9.302], [7.58, 2.827, 8.779], [1.484, 1.441, 3.728], [8.763, 2.715, 5.877], [1.466, 8.227, 0.833], [4.443, 4.067, 4.092], [7.868, 6.98, 6.548], [0.416, 5.388, 0.151], [10.349, 9.206, 9.518], [2.193, 7.174, 5.195], [5.326, 0.116, 6.428], [3.793, 8.222, 7.528]], "Zn": [[6.809, 5.832, 3.578], [6.744, 9.158, 2.55], [9.9, 9.975, 2.144], [4.228, 6.973, 2.834], [7.595, 0.285, 4.835], [4.12, 7.581, 10.583], [8.226, 1.48, 2.105], [3.09, 2.688, 6.893], [4.648, 0.852, 3.454], [4.985, 5.397, 6.656], [8.122, 10.018, 7.802], [0.268, 1.933, 1.382], [6.005, 8.388, 5.347], [2.248, 9.43, 3.09], [1.853, 4.378, 3.882]]}}, "structure_relaxed_by_dft": {"cubic_cell_side_angstrom": 10.644, "positions_angstrom": {"B": [[0.388, 1.218, 6.259], [7.942, 7.996, 10.318], [5.46, 5.176, 0.786], [9.398, 4.318, 2.228], [9.304, 1.122, 9.976], [5.997, 3.056, 2.094], [6.477, 9.358, 10.23], [3.049, 1.641, 10.537], [4.816, 10.639, 0.801], [8.842, 5.102, 4.599]], "O": [[1.118, 1.885, 5.291], [2.421, 8.942, 7.916], [1.448, 2.57, 7.896], [3.554, 2.585, 9.723], [2.833, 0.501, 3.758], [9.31, 8.353, 10.502], [3.639, 5.108, 3.022], [1.27, 4.111, 10.197], [0.703, 8.543, 2.234], [7.746, 2.996, 7.072], [8.627, 5.053, 3.197], [3.734, 0.825, 0.718], [1.373, 5.931, 4.691], [3.333, 6.971, 6.401], [3.148, 7.996, 4.088], [8.22, 8.742, 6.241], [5.229, 10.28, 2.025], [8.392, 6.296, 5.082], [8.231, 10.105, 3.129], [5.926, 7.566, 3.389], [0.832, 0.022, 6.737], [6.793, 0.347, 6.906], [3.109, 8.237, 1.213], [4.71, 9.236, 6.787], [9.418, 0.686, 0.74], [6.131, 4.453, 1.796], [1.141, 8.321, 5.691], [3.294, 3.545, 5.032], [0.389, 0.508, 3.07], [5.039, 4.618, 10.278], [6.685, 2.091, 1.568], [5.675, 4.796, 4.756], [4.484, 7.362, 8.696], [5.604, 10.353, 4.778], [7.248, 8.907, 9.183], [9.744, 1.584, 6.497], [4.183, 4.254, 7.754], [7.958, 1.766, 4.609], [1.67, 1.587, 10.528], [9.446, 2.997, 2.247], [7.676, 6.634, 10.18], [7.027, 8.67, 0.658], [10.04, 5.708, 9.428], [6.175, 7.013, 6.277], [5.902, 2.581, 8.831], [4.196, 1.228, 6.599], [7.89, 4.2, 9.315], [1.58, 2.783, 2.82], [1.08, 9.18, 10.38], [8.298, 6.345, 7.655], [10.105, 2.33, 9.754], [5.032, 2.802, 3.117], [1.32, 6.596, 0.361], [10.557, 8.495, 8.073], [8.004, 1.425, 9.414], [10.126, 5.104, 1.377], [9.298, 4.022, 5.27], [9.741, 10.598, 9.095], [5.367, 10.133, 10.257], [5.201, 6.467, 1.051]], "Si": [[4.689, 3.559, 9.12], [0.992, 2.689, 9.405], [1.041, 9.132, 7.086], [8.456, 5.692, 9.115], [7.481, 2.76, 8.659], [1.507, 1.459, 3.765], [8.653, 2.593, 5.802], [1.516, 8.112, 0.891], [4.411, 4.087, 4.026], [7.795, 7.178, 6.366], [0.349, 5.346, 0.022], [10.339, 9.156, 9.549], [2.196, 7.178, 5.177], [5.282, 0.131, 6.389], [3.763, 8.141, 7.534]], "Zn": [[6.715, 5.835, 3.394], [6.718, 9.098, 2.536], [9.848, 9.84, 2.084], [4.089, 6.979, 2.63], [7.742, 10.41, 5.039], [4.201, 7.486, 10.459], [8.203, 1.443, 2.562], [3.021, 2.715, 6.784], [4.706, 0.856, 3.465], [5.076, 5.457, 6.596], [8.134, 10.12, 7.893], [0.243, 1.917, 1.414], [5.254, 8.306, 5.018], [2.064, 9.459, 3.296], [1.823, 4.399, 3.777]]}}, "run_times": ["melt and quench on the learned potential PET-MAD-S 1.6 (with VASP's single points, to correct its pressure), 6 runs (98 to 103 atoms): 8,850 to 9,906 s each on 4 vCPUs (AMD EPYC).", "r²SCAN+rVV10 relaxation in VASP, 6 runs (98 to 103 atoms): 556 to 5,336 s each on 16 vCPUs (AMD EPYC, Intel Xeon).", "r²SCAN response to a field in VASP, 4 runs (98 to 100 atoms): 1,066 to 3,053 s each on 16 vCPUs (AMD EPYC, Intel Xeon).", "r²SCAN response to a field in VASP (again, by damped steps, as the Born charges had missed their sum rule) (100 atoms): 2,577 s on 16 vCPUs (AMD EPYC).", "r²SCAN+rVV10 force constants in VASP, 4 runs (98 to 100 atoms): 1,137 to 1,761 s each on 16 vCPUs (AMD EPYC, Intel Xeon).", "r²SCAN+rVV10 elastic constants in VASP, 6 runs (98 to 103 atoms): 1,944 to 3,958 s each on 16 vCPUs (AMD EPYC, Intel Xeon).", "HSE06 levels in VASP, 4 runs (98 to 100 atoms): 193 to 255 s each on 16 vCPUs (AMD EPYC, Intel Xeon).", "r²SCAN optical spectrum in VASP, 4 runs (98 to 100 atoms): 350 to 934 s each on 16 vCPUs (AMD EPYC, Intel Xeon)."]}